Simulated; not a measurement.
{"formula": "La2Au3Ga4Al", "space_group": "P-4m2", "property": "surface energy and work function", "of": {"face": "(0 0 1)", "terminations": ["Au, with 2 Ga at 1.43 Å beneath it as cut", "La, with Ga at 1.25 Å beneath it as cut"]}, "method": {"name": "r²SCAN on a slab", "program": "dft", "known_error": "In our r²SCAN tests, work functions were 0.2 eV too low on average and up to 0.7 (37 faces of 16 crystals), and five elements' mean surface energies within 21% of measurement; compounds' are untested."}, "notes": ["The surface stress is rough: in our test on one face of a metal, it went from 0.8 to 1.9 N/m with the mesh and the thickness.", "The cut breaks 21.2 La–Au (3.33 Å), 21.2 La–Ga (3.48 Å) and 5.3 Au–Ga (2.53 Å) bonds per nm², for the two new faces together.", "The slab's two sides differ, so its energy and stress are their means, and any pair of numbers is in the order of the terminations.", "The slab is bare and stoichiometric. A learned potential (PET-OMat) chose its cut and starting positions, from which r²SCAN relaxed it, with its middle held. A reconstruction may have been missed, and no other thickness was tried.", "The values leave out spin–orbit coupling."], "values": {"mean_surface_energy_J_per_m2": 1.37, "work_function_eV": [4.71, 2.19], "mean_tensile_surface_stress_averaged_over_directions_N_per_m": 0.7, "outer_atoms_move_out_from_slab_middle_A": [{"Au": -0.07}, {"La": -0.37}]}, "structure": {"cell": {"a": 4.349, "c": 10.907}, "sites": [["La", "2g", 0, 0.5, 0.2512], ["Au", "1a", 0, 0, 0], ["Au", "2g", 0, 0.5, 0.6309], ["Ga", "1c", 0.5, 0.5, 0.5], ["Ga", "1d", 0, 0, 0.5], ["Ga", "2g", 0, 0.5, 0.8631], ["Al", "1b", 0.5, 0.5, 0]], "relaxed_in": "r²SCAN", "starting_structure": "a calculated one from the Alexandria database", "slab": {"atoms": 10, "thickness_A": 10.9, "surface_cell": {"a": 4.35, "b": 4.35, "gamma": 90.0}}}, "ground_state": {"method": "r²SCAN", "program": "dft", "energy_above_hull_meV_per_atom": 20, "magnetic_order": "none"}, "notes_on_the_results": {"notes": ["Another cut of this face gives 1.42 J/m², as the mean of its two sides."]}, "run_times": {"this_property": ["The learned potential PET-OMat, first guess at the structure, which DFT may not use (10 atoms): 10 s on 4 vCPUs (AMD EPYC).", "The learned potential PET-OMat, screening and relaxations of candidate slabs, 3 runs (at most 112 atoms): from 30 s (1 face) to 4.0 min (13 faces) on 16 vCPUs, summing to 5.3 min.", "r²SCAN relaxation in a fixed cell, 4 runs (cell with vacuum): from 22 s (10 atoms, 81 k-points, 4 steps) to 2.9 min (40 atoms, 18 k-points, 6 steps) on 16 vCPUs, summing to 4.8 min.", "r²SCAN single point, 7 runs: from 20 s (10 atoms, 1,014 k-points) to 2.5 min (10 atoms, 1,125 k-points) on 16 vCPUs (Intel Xeon), summing to 8.1 min.", "r²SCAN single point (10 atoms, 169 k-points, cell with vacuum): 36 s on 4 vCPUs (Intel Xeon).", "Together these used 4.9 vCPU-hours.", "These runs were for 4 cuts of its faces together."]}}